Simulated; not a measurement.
{"formula": "MgNb2O6", "space_group": "Pbcn", "property": "point defect", "of": {"defect": "Al on Mg's site"}, "method": {"name": "HSE06 supercell at one k-point, with the atoms relaxed from where r²SCAN left them after a search in PBEsol, and corrected for its size, with r²SCAN's changes of energy in a larger supercell of 288 atoms", "program": "VASP 6.6.1, with our DFT code for the band gap and the permittivities, and pydefect 0.10.1 for the correction", "known_error": "Twenty donors' levels were 0.13 eV from measured ones on average, but the eight deeper than 0.1 eV were 0.3 off and the worst 1.2; those tests had no larger supercell and no relaxation in the hybrid."}, "notes": ["Charges from +1 to −3 were calculated, in a supercell of 144 atoms whose images lie 11.4 Å apart. There, at one mean-value k-point, away from Γ, VASP relaxed 26 defect structures with PBEsol, and then, with r²SCAN, the best at each charge that the defect held. A relaxation stops, often at its first step in the second functional, once it is predicted to gain under 4 meV more in the first or 8 meV in the second, and that gain is counted. One that runs out of steps may have up to 50 meV left. The size correction (after Kumagai and Oba) uses a static permittivity of 14 to 32 by axis.", "The remaining notes are on the crystal's structure and ground state.", "In a wide-gap oxide of Ti, V, Nb, Ta, Mo or W, the gap in r²SCAN is typically 0 to 15% below the measured edge of absorption, by our tests."], "caution": "Some of these results are doubtful; see the notes after them.", "values": {"stable_charges": null, "transition_levels": null}, "structure": {"cell": {"a": 14.218, "b": 5.716, "c": 5.028}, "sites": [["Mg", "4c", 0, 0.1655, 0.25], ["Nb", "8d", 0.1597, 0.3161, 0.748], ["O", "8d", 0.0793, 0.1154, 0.5904], ["O", "8d", 0.0958, 0.3948, 0.0714], ["O", "8d", 0.2444, 0.375, 0.4202]], "relaxed_in": "r²SCAN", "starting_structure": "a measured one from the Crystallography Open Database"}, "ground_state": {"method": "r²SCAN", "program": "our DFT code", "energy_above_hull_meV_per_atom": 0, "magnetic_order": "none"}, "notes_on_the_results": {"notes": ["VASP then relaxed the perfect cell and six of the defect's structures in HSE06, on the same lattice. The perfect cell's atoms moved by up to 0.03 Å, which gained 0.37 eV, and the defect's structures were given the same moves beforehand. The valence-band top is the perfect cell's highest level, moved by r²SCAN's step from its k-point to the true top. The gap of 5.31 eV is HSE06's by our DFT code on r²SCAN's structure, plus the 0.11 eV by which relaxing widened it at the cell's k-point.", "With r²SCAN, VASP also relaxed the states that are stable or nearly so in a larger supercell, of 288 atoms whose images lie 15.2 Å apart, and corrected them likewise. That changed their energies by +0.01 eV at +1, −0.06 eV at 0, 0.00 eV at −1, +0.05 eV at −2 and +0.12 eV at −3. HSE06 wasn't run in that cell, and its energies at those charges are given the same changes.", "Its levels in HSE06 aren't settled, since not every run finished soundly.", "Counting from the valence-band top, the study from r²SCAN's energies, in HSE06's gap of 5.20 eV on r²SCAN's structure, has (+1/0) at 4.29 eV; (0/−1) unsettled at 4.53 eV; (−1/−2) at 4.65 eV; (−2/−3) at 4.73 eV. That study's energy at a charge of 0 isn't plain r²SCAN's, whose self-interaction tends to spread a carrier. The trapped electron's energy is taken from its orbital, as calculated in the same structure without that carrier. Not all of that study's levels are settled.", "These further numbers aren't settled. By HSE06's own states, at +1, 0, −1, −2 and −3, (+1/0) lies 1.00 eV below the conduction-band bottom, (0/−1) lies 0.87 eV below the conduction-band bottom, (−1/−2) lies 0.68 eV below the conduction-band bottom and (−2/−3) lies 0.56 eV below the conduction-band bottom."]}, "run_times": {"this_property": ["Our DFT code, r²SCAN single point (36 atoms, 24 k-points): 10 s on 4 vCPUs (AMD EPYC 9R45).", "Our DFT code, HSE06 single point with band energies (36 atoms, 18 k-points, bands at 6 k-points): 3.7 min on 16 vCPUs (AMD EPYC).", "Our DFT code, r²SCAN single point with band energies (36 atoms, 50 k-points, bands at 4 k-points): 7 s on 16 vCPUs (AMD EPYC).", "Our DFT code, r²SCAN DFPT Γ-point phonons, permittivity and Born charges with their ground state (36 atoms, 24 k-points, further k-points of its own for the field's response): 1.8 min on 16 vCPUs (Intel Xeon).", "pydefect, finite-size charge corrections, 45 runs: 2 to 5 s each on 4 vCPUs, summing to 2.3 min.", "Its runs, timed or not, include those on the perfect crystal, and the semilocal search for the defect's structures."]}}